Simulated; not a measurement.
{"formula": "EuFeTeO6", "space_group": "P-31c", "property": "refractive index and optical absorption", "method": {"name": "r²SCAN+U by independent particles, moved to HSE06's gap, without excitons, local fields, phonons or spin–orbit coupling", "program": "dft", "known_error": "We have no test on magnets, and in our tests on 54 other crystals with direct gaps over 1.2 eV, it missed the refractive index measured below the gap by 3% on average."}, "notes": ["Spin–orbit coupling, which is left out, splits a partly filled f shell, and may change the gap and this spectrum markedly.", "HSE06 can hold up moments and open a false gap in a compound that is really a metal, as many with one d electron or a mixed valence are.", "The onsets share the error of HSE06's gap. In our tests on 44 magnetic insulators of 3d metals, HSE06 missed the measured gap, mostly an edge of absorption, by 0.7 eV on average, and was usually too wide.", "Coordinates of k are in the reciprocal axes of the conventional cell.", "The remaining notes are on the crystal's structure and ground state.", "r²SCAN puts Eu's filled 4f levels too high, which narrows the gap of a compound of divalent Eu or closes it, and its volume can be 5% too small. It also binds trivalent Eu too weakly, by about 0.6 eV for each Eu atom beyond its usual error, in our test against measurement.", "Beside the open 4f shell of trivalent Ce, Eu or Yb, the gap in r²SCAN+U usually opens at the 4f levels, and was 4 to 8 times too narrow in our tests on five oxides.", "r²SCAN+U can choose the wrong magnetic order, or give one to a crystal that really has none."], "caution": "Some of these results are doubtful; see the notes after them.", "structure": {"cell": {"a": 5.182, "c": 10.003}, "sites": [["Eu", "2b", 0, 0, 0], ["Fe", "2c", "1/3", "2/3", 0.25], ["Te", "2d", "2/3", "1/3", 0.25], ["O", "12i", 0.0134, 0.3725, 0.6421]], "relaxed_in": "r²SCAN+U (U = 2.5 eV on Fe)", "starting_structure": "a guess, made by putting other elements into another crystal's structure, and relaxing or resizing it with learned potentials"}, "values": {"refractive_index_at_long_wavelengths": 2.09, "electronic_permittivity": 4.38, "refractive_index_at_589_nm": 2.36, "refractive_index_at_589_nm_by_polarisation": {"across c": 2.37, "along c": 2.34}, "birefringence_at_long_wavelengths": 0.163, "birefringence_at_589_nm": 0.337, "abbe_number": null, "onset_of_direct_absorption_at_1_per_μm_eV": 2.5, "onset_above_band_gap_eV": 0.03, "onset_of_direct_absorption_at_10_per_μm_eV": 2.56, "direct_absorption_at_589_nm_per_μm": 0, "efficiency_of_an_ideal_solar_cell_0.5_μm_thick_by_direct_absorption_percent": 12.5}, "ground_state": {"method": "r²SCAN+U", "program": "dft", "energy_above_hull_meV_per_atom": 0, "magnetic_order": "ferromagnetic"}, "notes_on_the_results": {"notes": ["Every transition is moved up by 2.21 eV, which makes the least direct gap 2.47 eV, as in HSE06. That is also its band gap, to within 0.02 eV.", "The transition across r²SCAN+U's least direct gap, at a point near k = (0.36, 0.28, 0.48), is forbidden or nearly so: its Kane energy 2|p|²/m is under 0.01 eV. No transition at that point up to 3.0 eV higher has a mean Kane energy of 1 eV. But absorption is strong just above that gap, so the transition across the least direct gap doesn't describe the edge.", "The polarisations' onsets lie close together: their spread, from where one reaches 1 per μm to where all do, is 0.06 eV.", "Up to 9 eV, the mean ε₂, smoothed by 0.1 eV, has 7 peaks, of which the lowest in energy and the most prominent are 7.3 at 2.7 eV, 2.7 at 6.8 eV, 2.9 at 7.7 eV and 3.7 at 8.7 eV.", "The mean index rises by 1.1046 from 656 to 486 nm, for an Abbe number of 1.2, which doesn't count, since the crystal absorbs at or near those wavelengths.", "Sunlight (AM1.5G) offers 6.7 mA/cm² above the band gap of 2.46 eV, of which a film 500 nm thick on a mirror, with no reflection at its front, absorbs 6.3. With only the radiative loss of a perfect absorber with that gap, a film's efficiency would be 12.5%. That is as uncertain as the absorption near the edge.", "The shift exceeds the gap that it corrects, so the strength of the absorption near the edge is uncertain. Where that absorption is strong, the index is uncertain too, even at long wavelengths. In a magnet one shift for all transitions is crude, and those within an ion's own shell, which colour many such crystals, are missing. Its magnetic order, with its orbitals, has less symmetry than the given structure, and so adds to any difference between polarisations. Domains, or warmth, would average that part out. If p, d or f levels of Te form a band edge, spin–orbit coupling mixes them, which can brighten a weak or forbidden transition, though not one that parity forbids. r²SCAN+U misplaces the f levels of Eu, so the transitions from or to them are unreliable.", "The order of its spins splits polarisations that the given structure makes alike, so the spread of the onsets is unsure, and the birefringence may owe something to that order.", "The remaining notes are on the crystal's structure and ground state.", "Its Eu has a moment of about 6 μB, which marks it as trivalent, or nearly so. The real trivalent ion has no moment in its ground state, since its orbital moment, which is left out here, cancels its spin. r²SCAN+U also puts its one empty majority-spin 4f level at or just above the Fermi level, which closes any real gap or makes it far too narrow.", "A distortion to a lower symmetry strains the crystal by up to 0.9% and shifts atoms by up to 0.02 Å, which is averaged out in the structure that is given."]}, "run_times": {"this_property": ["HSE06 single point with band energies (18 atoms, 30 k-points, bands at 10 k-points, spin-polarised): 2.1 min on 16 vCPUs (Intel Xeon).", "r²SCAN+U single point with independent-particle optics (18 atoms, 160 k-points, 40-point k-mesh for the optics, 182 bands, k·p interpolation between the k-points, spin-polarised): 39 s on 16 vCPUs (AMD EPYC).", "r²SCAN+U single point with independent-particle optics (18 atoms, 160 k-points, 1 k-point for the optics, 55 empty bands, spin-polarised): 2.3 min on 16 vCPUs (AMD EPYC).", "Together these used 82 vCPU-minutes."]}}